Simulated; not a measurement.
{"formula": "Ag3BiCd2O6", "space_group": "C2/m", "property": "surface energy and work function", "of": {"face": "(0 1 0)", "termination": "Cd, with AgO2 at 0.14 Å beneath it as cut"}, "method": {"name": "r²SCAN on a slab", "program": "dft", "known_error": "In our r²SCAN tests, work functions were 0.2 eV too low on average and up to 0.7 (37 faces of 16 crystals), and five elements' mean surface energies within 21% of measurement; compounds' are untested."}, "notes": ["The surface stress is rough: in our test on one face of a metal, it went from 0.8 to 1.9 N/m with the mesh and the thickness.", "The cut breaks 10.8 Cd–O (2.31 Å) bonds per nm², for the two new faces together.", "The slab is bare and stoichiometric. A learned potential (PET-OMat) chose its cut and starting positions, from which r²SCAN relaxed it. A reconstruction may have been missed, and no other thickness was tried.", "The values leave out spin–orbit coupling.", "The remaining notes are on the crystal's structure and ground state.", "r²SCAN puts Cu's and Ag's filled d levels too high, so such a compound's gap is typically 0.8 to 1.5 eV too narrow, and can close."], "structure": {"cell": {"a": 5.834, "b": 10.142, "c": 6.689, "beta": 107.87}, "sites": [["Ag", "2a", 0, 0, 0], ["Ag", "4g", 0, 0.3494, 0], ["Bi", "2d", 0, 0.5, 0.5], ["Cd", "4h", 0, 0.1669, 0.5], ["O", "4i", 0.1289, 0, 0.3252], ["O", "8j", 0.0926, 0.3454, 0.325]], "relaxed_in": "r²SCAN", "starting_structure": "a guess, made by putting other elements into another crystal's structure, and relaxing or resizing it with learned potentials", "slab": {"atoms": 36, "thickness_A": 15.2, "surface_cell": {"a": 5.83, "b": 6.69, "gamma": 107.9}}}, "values": {"surface_energy_J_per_m2": 0.63, "work_function_eV": 5.09, "tensile_surface_stress_averaged_over_directions_N_per_m": 0.4, "outer_atoms_move_out_from_slab_middle_A": {"Cd": -0.15}}, "ground_state": {"method": "r²SCAN", "program": "dft", "energy_above_hull_meV_per_atom": 0, "magnetic_order": "none"}, "notes_on_the_results": {"notes": ["The slab has a gap of 0.12 eV, at whose middle the Fermi level is taken."]}, "run_times": {"this_property": ["The learned potential PET-OMat, first guess at the structure, which DFT may not use (12 atoms): 8 s on 4 vCPUs (Intel Xeon).", "The learned potential PET-OMat, screening and relaxations of candidate slabs, 3 runs (at most 112 atoms): from 2.4 min (1 face) to 8.1 min (14 faces) on 16 vCPUs, summing to 13 min.", "r²SCAN relaxation in a fixed cell, 4 runs (cell with vacuum): from 58 s to 2.5 min (both of those: 36 atoms, 42 k-points, 5 steps) on 16 vCPUs (AMD EPYC), summing to 8.2 min.", "r²SCAN single point, 8 runs: from 46 s (12 atoms, 1,170 k-points) to 2.7 min (36 atoms, 90 k-points, cell with vacuum) on 16 vCPUs (AMD EPYC), summing to 13 min.", "r²SCAN single point with band energies, 2 runs (cell with vacuum): 88 s (36 atoms, 90 k-points, bands at 29 k-points) and 3.6 min (72 atoms, 45 k-points, bands at 17 k-points) on 16 vCPUs (AMD EPYC).", "Together these used 10 vCPU-hours.", "These runs were for 4 cuts of its faces together."]}}